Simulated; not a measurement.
{"reaction": "NH2Br → NHBr + H", "what": "Loss of H from bromoamine as a radical, in the gas", "about": "Each species is calculated as one uncharged molecule in vacuum, in its lowest form found, whatever its form in a real solid, liquid or vapour. Molecules are chosen to fill series, and some have never been made.", "series": ["Loss of H from MH2Br as a radical, in the gas", "Loss of H from NH2Z as a radical, in the gas", "Loss of H from NHₙBr₃₋ₙ as a radical, in the gas"], "method": {"program": "The DFT code, in Gaussian basis sets, with all electrons and scalar relativity (X2C).", "structures": "Shapes, conformers and spins were searched with the learned potential OrbMol-v2. The lowest few of each spin were then relaxed in PBE0-D3(BJ), which also gave the harmonic vibrations. That used x2c-TZVPPall on C and H, and the energies' basis on other atoms.", "energies": "Single points on those structures, each with a search for lower electronic states, in x2c-TZVPPall (quadruple zeta from K on) with added diffuse functions, and with no counterpoise correction. Open shells are unrestricted, and so is a singlet where that lowers it. Each species has the spin that is lowest in ωB97M-V, which is the main method. ωB97M(2) is a double hybrid.", "CCSD(T)": "On restricted Hartree–Fock orbitals, in x2c-TZVPPall, plus MP2's change on going to x2c-QZVPPall with added diffuse functions. Hf to Hg instead have cc-pwCVTZ-PP and cc-pwCVQZ-PP, with core potentials. The valence is correlated, with any shells just under it, and the rest is frozen. It isn't extrapolated to a complete basis.", "thermal_terms": "An ideal gas at 1 bar, of rigid rotors with PBE0-D3(BJ)'s unscaled harmonic vibrations. The entropy of modes under about 100 cm⁻¹ is damped by Grimme's formula. Only one conformer counts, so entropies and free energies of floppy molecules are rough. All the methods share these terms, and the spin–orbit shift.", "charges_and_bond_orders": "Intrinsic charges and spin populations come from the DFT code's own form of intrinsic atomic orbitals, and bond orders are Wiberg–Mayer indices in similar orbitals.", "spin_orbit_coupling": "Only degenerate radicals' first-order lowering is counted, from their PBE0 orbitals, or for a free atom from the DFT code's built-in PBE atom."}, "check_against_measurements": "This reaction counts as unchecked, as the check had too few cases like it. On 36 measured main-group bond enthalpies (nearly all to H, halogens or alkyls, and none of them to Ga or In), ωB97M-V is off by a mean of 10 kJ/mol (3.1%), and passes the marks that were set beforehand.", "check_of_the_search": "Of 139 random reactions that were searched again, with 2.5 times the effort and other random starts, 0 of 263 species and 2 of 32 saddles came out over 4 kJ/mol lower. The largest fall in a barrier was 41 kJ/mol (13%). The reaction enthalpies moved by a mean of 0.1 kJ/mol (0.04%). That leaves out 1 whose repeat hadn't ended.", "products_less_reactants": {"enthalpy_at_298_K_kJ_per_mol": {"ωB97M-V": 392.4, "PBE0-D3(BJ)": 375.8, "r²SCAN-D4": 368.3, "ωB97M(2)": 392.2, "CCSD(T)": 390.4}, "agreement": "The 5 values agree on its sign. They span 24 kJ/mol, or 6% of ωB97M-V's.", "its_parts_kJ_per_mol": {"ωB97M-V electronic energy": 423.1, "spin–orbit shift": 0.0, "PBE0-D3(BJ) zero-point energy": -36.7, "heating to 298 K": 6.0}, "PBE0-D3(BJ)_entropy_at_298_K_J_per_mol_K": 115, "ωB97M-V_Gibbs_energy_at_1_bar_kJ_per_mol": {"298 K": 358, "500 K": 334, "700 K": 309}, "D3(BJ)_dispersion's_part_of_PBE0's_value_kJ_per_mol": 1.1}, "the_broken_bond_in_PBE0-D3(BJ)": {"ligand": "H", "distances_Å": {"N–H": 1.016}, "bond_order": 0.88, "relaxed_force_constant_N_per_m": 685, "ligand's_intrinsic_charge_e": 0.33, "ligand's_Bader_charge_e": 0.39, "electronic_energy_to_part_the_unrelaxed_fragments_kJ_per_mol": 411, "their_relaxation_afterwards_kJ_per_mol": {"the rest": -5, "the ligand": 0}}, "ceilings_on_the_rate": {"method": "A rough ceiling, as no path was searched: the equilibrium constant, times the rate at which the two products would rejoin if every collision of hard spheres 5 Å across did so, and at most kT/h. A barrier to rejoining, a change of spin or the need to line up makes the real rate lower, perhaps by powers of ten. It's the forward rate alone, in the high-pressure limit, so a small molecule at a reactor's pressure can be far slower, and a surface far faster. The rates aren't checked against measurements, and an error of 10 kJ/mol changes one 8-fold at 300 °C. The methods share their entropies, whose error can be tenfold too, and isn't in the spread.", "200 °C": {"log10_of_the_rate_per_s": {"ωB97M-V": -26.6, "PBE0-D3(BJ)": -24.8, "r²SCAN-D4": -24.0, "ωB97M(2)": -26.6, "CCSD(T)": -26.4}, "spread_across_methods_in_powers_of_ten": 2.7, "in_ωB97M-V": {"set_by": "the products' parting", "ΔH_kJ_per_mol": 395, "log10_of_the_prefactor_of_exp(−ΔH/RT)_per_s": 17.0}}, "300 °C": {"log10_of_the_rate_per_s": {"ωB97M-V": -19.0, "PBE0-D3(BJ)": -17.5, "r²SCAN-D4": -16.8, "ωB97M(2)": -19.0, "CCSD(T)": -18.9}, "spread_across_methods_in_powers_of_ten": 2.2, "in_ωB97M-V": {"set_by": "the products' parting", "ΔH_kJ_per_mol": 397, "log10_of_the_prefactor_of_exp(−ΔH/RT)_per_s": 17.1}}, "400 °C": {"log10_of_the_rate_per_s": {"ωB97M-V": -13.7, "PBE0-D3(BJ)": -12.4, "r²SCAN-D4": -11.8, "ωB97M(2)": -13.7, "CCSD(T)": -13.5}, "spread_across_methods_in_powers_of_ten": 1.9, "in_ωB97M-V": {"set_by": "the products' parting", "ΔH_kJ_per_mol": 398, "log10_of_the_prefactor_of_exp(−ΔH/RT)_per_s": 17.2}}}, "species": [{"species": "NH2Br", "name": "bromoamine", "formula": "H2BrN", "spin": "singlet", "starts_relaxed": {"by the learned potential": 16, "by DFT, until clearly higher": 3}, "in_PBE0-D3(BJ)": {"bonds_to_the_centre": [{"ligand": "H", "count": 2, "distances_Å": {"N–H": 1.016}, "bond_order": 0.88, "relaxed_force_constant_N_per_m": 685, "ligand's_intrinsic_charge_e": 0.33}, {"ligand": "Br", "count": 1, "distances_Å": {"N–Br": 1.885}, "bond_order": 1.0, "relaxed_force_constant_N_per_m": 278, "ligand's_intrinsic_charge_e": 0.07}], "angles_degrees": {"Br–N–H": [104], "H–N–H": [106]}, "centre's_charge_e": {"intrinsic": -0.73, "Bader": -0.86}, "dipole_moment_D": 1.76, "highest_filled_level_eV": -7.35, "orbital_gap_eV": 5.93, "zero_point_energy_kJ_per_mol": 68.4, "entropy_at_298_K_J_per_mol_K": 252, "strongest_harmonic_infrared_bands_[cm⁻¹,km/mol]": [[620, 2], [1020, 53], [1582, 20], [3494, 12], [3591, 20]], "atoms_Å": "N 0.000 0.000 0.000; H -0.538 -0.861 0.012; H -0.685 0.751 0.008; Br 0.765 0.075 1.721"}}, {"species": "NHBr", "name": "bromohydridonitrogen", "formula": "HBrN", "spin": "doublet", "⟨S²⟩_in_ωB97M-V": 0.756, "starts_relaxed": {"by the learned potential": 8, "by DFT, until clearly higher": 3}, "in_PBE0-D3(BJ)": {"bonds_to_the_centre": [{"ligand": "H", "count": 1, "distances_Å": {"N–H": 1.027}, "bond_order": 0.88, "relaxed_force_constant_N_per_m": 644, "ligand's_intrinsic_charge_e": 0.32}, {"ligand": "Br", "count": 1, "distances_Å": {"N–Br": 1.819}, "bond_order": 1.29, "relaxed_force_constant_N_per_m": 323, "ligand's_intrinsic_charge_e": 0.2}], "angles_degrees": {"Br–N–H": [102]}, "centre's_charge_e": {"intrinsic": -0.53, "Bader": -0.57}, "centre's_intrinsic_spin_population": 0.88, "dipole_moment_D": 1.37, "highest_filled_level_eV": -7.86, "orbital_gap_eV": 4.63, "zero_point_energy_kJ_per_mol": 31.7, "entropy_at_298_K_J_per_mol_K": 253, "strongest_harmonic_infrared_bands_[cm⁻¹,km/mol]": [[673, 12], [1210, 20], [3413, 7]], "atoms_Å": "N 0.000 0.000 0.000; H -0.182 0.259 0.977; Br 1.446 -1.093 0.154"}}, {"species": "H", "name": "hydrogen atom", "formula": "H", "smiles": "[H]", "spin": "doublet", "⟨S²⟩_in_ωB97M-V": 0.75}], "run_times": ["search over shapes, conformers and spins, with the learned potential OrbMol-v2, 2 runs (3 to 4 atoms): 9 to 18 s each on 4 vCPUs (AMD EPYC).", "PBE0-D3(BJ) relaxations and vibrations, in the DFT code, 3 runs (1 to 4 atoms): 4 to 63 s each on 4 vCPUs (AMD EPYC, Intel Xeon).", "single points in four functionals, with PBE0's charges and bond orders, in the DFT code, 3 runs (1 to 4 atoms): 7 to 25 s each on 4 vCPUs (AMD EPYC, Intel Xeon).", "CCSD(T) in a triple-zeta basis, and MP2 in a quadruple-zeta one, in the DFT code, 3 runs (1 to 4 atoms): 2 to 14 s each on 4 vCPUs (AMD EPYC).", "PBE0-D3(BJ) single points of the two unrelaxed fragments, in the DFT code (3 atoms): 6 s on 4 vCPUs (AMD EPYC)."]}